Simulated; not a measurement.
{"formula": "PaV(PO4)2", "space_group": "P-3m1", "property": "effective masses", "method": {"name": "r²SCAN+U without spin–orbit coupling or phonons, as the bare bands' conductivity masses, averaged over each edge's carriers at 300 K", "program": "The DFT code and BoltzTraP2 26.3.1"}, "notes": ["A carrier's mass is the harmonic mean over directions.", "The distance to the next band is the least at one k-point, among the states within 0.1 eV of the edge.", "The masses are averaged over magnetic domains.", "The moments are held in their order, which a real crystal may have lost at 300 K. Another order, even of nearly the same energy, can halve or double a heavy mass.", "Values are capped at 50 mₑ. A heavier mass is only rough, and the interpolation's noise can make it far too light.", "These masses can depend strongly on the U, and with the same U two codes differed by a quarter in one of our tests. Real carriers in such a crystal may hop as small polarons, which are left out.", "In reality an actinide's 5f bands are much changed by spin–orbit coupling and by correlation, which are left out, so the figures for any edge that is made of them are only a rough guide.", "The remaining notes are on the crystal's structure and ground state.", "Few compounds of Pa have been made, so a missing competing phase is likelier than usual.", "A partly filled 5f shell has several states in r²SCAN, and a calculation can end in one that is up to 0.1 eV per atom above the lowest, with another gap and another ranking of the magnetic orders.", "r²SCAN puts the filled 5f levels of protactinium too high and the empty ones too low, so the real gap may be much wider than r²SCAN's, as it was by 1.5 to 2 eV in our tests of three dioxides.", "With spin–orbit coupling a gap in r²SCAN+U is usually too narrow, so it needn't be nearer the real one than the gap without.", "r²SCAN+U can choose the wrong magnetic order, or give one to a crystal that really has none."], "caution": "Some of these results are doubtful; see the notes after them.", "structure": {"cell": {"a": 5.121, "c": 6.733}, "sites": [["Pa", "1a", 0, 0, 0], ["V", "1b", 0, 0, 0.5], ["P", "2d", "1/3", "2/3", 0.2121], ["O", "2d", "1/3", "2/3", 0.985], ["O", "6i", 0.1691, 0.8309, 0.2825]], "relaxed_in": "r²SCAN+U (U = 1 eV on V)", "starting_structure": "a calculated one from the Alexandria database"}, "values": {"electron_mass_mₑ": 6.2, "electron_masses_by_direction_mₑ": {"in the ab plane": "over 50", "along c": 2.1}, "electron_density_of_states_mass_mₑ": 9.9, "effective_density_of_conduction_states_at_300_K_per_cm3": 7.8e+20, "distance_to_the_next_conduction_band_of_its_spin_eV": 0.23, "hole_mass_mₑ": "over 50", "hole_masses_by_direction_mₑ": {"in the ab plane": "over 50", "along c": "over 50"}, "hole_density_of_states_mass_mₑ": 30, "effective_density_of_valence_states_at_300_K_per_cm3": 4.2e+21, "distance_to_the_next_valence_band_of_its_spin_eV": 0.11}, "ground_state": {"method": "r²SCAN+U", "program": "dft", "energy_above_hull_meV_per_atom": 58, "magnetic_order": "antiferromagnetic"}, "notes_on_the_results": {"notes": ["Electrons: 110 mₑ in the ab plane and 2.14 along c, with a harmonic mean of 6.17. Their density-of-states mass, with all bands and valleys, is 9.90 mₑ. At the edge's own wavevector, the next band of its spin lies 0.35 eV higher. Among the states within 0.1 eV of the edge, that vertical distance falls to about 0.23 eV.", "Holes: 280 mₑ in the ab plane and 2000 along c, with a harmonic mean of 400. Their density-of-states mass, with all bands and valleys, is 30.2 mₑ. At the edge's own wavevector, the next band of its spin lies 0.23 eV lower. Among the states within 0.1 eV of the edge, that vertical distance falls to about 0.11 eV.", "HSE06 puts a band edge in another valley, so the masses may differ from these.", "The gap of these bands, 0.67 eV, is well under HSE06's, 2.06, so their edges may be other states than the real ones, or have other shapes.", "The magnetic cell is twice as large as the crystal's primitive cell. That folds the bands, so the next band can be the same one, brought from another wavevector.", "The remaining notes are on the crystal's structure and ground state.", "The ground state's moments on protactinium are the spins alone, without the orbital moments that spin–orbit coupling brings. The real moments on protactinium, and their order, may be quite different, or they may vanish."], "on_the_method": {"known_error": "We have no test on magnets or on bands as narrow as its electrons' and holes', whose masses depend strongly on the functional and the U, and whose real carriers often hop as small polarons."}}, "run_times": {"this_property": ["r²SCAN+U single point with band energies, 4 runs (24 atoms, 144 k-points, spin-polarised): from 64 s (bands at 52 k-points) to 2.3 min (bands at 320 k-points) on 16 vCPUs, summing to 6.7 min.", "BoltzTraP2, band interpolation and Boltzmann transport (24 atoms, 14 bands, 193 irreducible k-points): 6 s on 4 vCPUs (AMD EPYC).", "Together these used 1.8 vCPU-hours."]}}